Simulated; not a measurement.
{"formula": "LaPdBeN", "space_group": "P4/nmm", "property": "optical response and colour of a metal", "method": {"name": "r²SCAN", "program": "dft", "known_error": "In our tests on 21 metals, its reflectance near 633 nm missed the measured one by 4 percentage points in the median, but by 19 to 28 in copper, TiN and AuAl₂, and in an earlier test by 38 in VN."}, "notes": ["The spectrum is that of independent particles, without local fields or spin–orbit coupling. The free electrons' damping isn't calculated, but taken as 0.1 eV. The transitions between bands are smeared by 0.1 eV, and their lifetimes, which would smooth peaks and dips, are left out.", "A reflectance is a flat surface's at normal incidence, and the colour is that of its mirror reflection in daylight. They and ε are means over polarisations. The film is free-standing and has that mean ε, and the sunlight is AM1.5G. The sphere is far smaller than the wavelength, and a value for a range is a mean over photon energy. The dip is the lowest clear local minimum from 390 to 750 nm, and its place is only rough.", "r²SCAN misplaces the f levels of La, so the transitions from or to them are unreliable.", "The lowest plasmon is taken as the first energy at which ε₁ rises through zero with an ε₂ under 2, or under 5 if that zero is sharp. The strongest peak of energy loss can lie far higher. Over 8 eV ε₁ often grazes zero, so the plasmon can be many eV wide, and another zero could have counted. Its energy hasn't been tested against measurement."], "values": {"unscreened_plasma_energy_of_free_electrons_eV": 4.66, "least_unscreened_plasma_energy_over_polarisations_eV": 4.1, "polarisation_of_plasmon_and_onset": "across c", "lowest_plasmon_eV": 11.37, "interband_onset_eV": null, "reflectance_percent": {"450 nm": 36, "550 nm": 35, "633 nm": 36, "650 nm": 38}, "permittivity_at_633_nm": {"ε1": 3.5, "ε2": 6.2}, "dip_in_reflectance": {"wavelength_nm": 580, "reflectance_percent": 32}, "interband_ε2": {"0.5 eV": 9.8, "0.75 eV": 5.9, "1 eV": 3.9, "1.25 eV": 5.3, "1.5 eV": 7.2, "2 eV": 5.7, "3 eV": 11, "5 eV": 6.4}, "colour_CIELAB": {"L*": 66, "a*": 0, "b*": -2, "C*": 2}, "sunlight_absorbed_by_an_opaque_piece_percent": 54, "daylight_through_a_10_nm_film_percent": 47, "width_of_hyperbolic_range_eV": 0.0, "absorption_of_a_small_sphere_in_water_um2_per_um3": {"400 to 700 nm": 18, "700 to 1350 nm": 13}, "mean_interband_ε2_from_800_to_2500_nm": 5.8}, "structure": {"origin_choice": 2, "cell": {"a": 3.894, "c": 8.041}, "sites": [["La", "2c", 0.25, 0.25, 0.3396], ["Pd", "2a", 0.75, 0.25, 0], ["Be", "2c", 0.25, 0.25, 0.8409], ["N", "2c", 0.25, 0.25, 0.6416]], "relaxed_in": "r²SCAN", "starting_structure": "a calculated one from the Alexandria database"}, "ground_state": {"method": "r²SCAN", "program": "dft", "energy_above_hull_meV_per_atom": 0, "magnetic_order": "none"}, "notes_on_the_results": {"notes": ["The free electrons' plasma energy is 4.66 eV (4.9 across c and 4.1 along c). The plasmon is given for light polarised across c, where the crystal conducts best. That polarisation's ε₁ first rises through zero at 2.01 eV, but with an ε₂ of 6.5 that is too damped to count as a plasmon. The lowest zero that is sharp, or has little loss, is the plasmon at 11.37 eV.", "Up to 8 eV, the mean ε₂ of the transitions between bands has local peaks of 7.2 at 1.6 eV and 11 at 2.7 eV. For light polarised across c, the ε₂ of the transitions between bands is already over 1 at 0.3 eV, the lowest energy that is looked at, so no onset is given. A clear window, in which it stays under 1 just above the plasmon, is looked for only where the plasmon lies under 5 eV.", "At 633 nm, by axis, ε is −0.64 + 7.1i across c and 12 + 4.3i along c. Depending on the polarisation, it reflects 39% across c and 32% along c, a contrast of 7 points.", "Between 0.5 and 5 eV, a small sphere of it in water absorbs with its most prominent peak at 1.17 eV, where its cross-section for each volume is 19 μm² per μm³ and ε is −0.72 + 4.7i for the polarisation that absorbs most. By 5 eV that cross-section has risen further, to 50. The sphere's plasmon needs ε₁ near −3.5 and a small ε₂.", "From 3.10 eV to 4.70 eV, ε₁ is negative for one polarisation and positive for another, and that is the widest of several such stretches. But to count as hyperbolic it has to be larger in size than ε₂ in both, and no such range is 0.05 eV wide. Within that stretch it comes nearest at 4.40 eV, where ε is 3.6 + 4.8i across c and −1.4 + 6.8i along c."]}, "run_times": {"this_property": ["r²SCAN single point with independent-particle optics (8 atoms, 486 k-points, 110 bands, k·p interpolation between the k-points): 1.7 min on 4 vCPUs (Intel Xeon)."]}}